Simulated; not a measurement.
{"formula": "BaMgTe2O7", "space_group": "Ama2", "property": "infrared spectrum", "method": {"name": "r²SCAN, from the harmonic vibrations at Γ and the Born charges", "program": "dft", "known_error": "In our tests of r²SCAN on 200 measured infrared and Raman lines of 41 crystals, half of the frequencies were within 1.6% and nine in ten within 7%, soft ones worst, but no intensity was compared with a measurement."}, "notes": ["By symmetry, the optical modes are 13A2, seen in Raman spectra alone; and 18A1 + 13B1 + 19B2, seen in both Raman and infrared spectra.", "Only a few kinds of bond are examined in naming a mode's motion, so it may also stretch others.", "The lines are at their harmonic, transverse frequencies. Stability away from Γ wasn't calculated. Intensities are areas, averaged over directions and for a mole of the formula as it's written. A relative one has the largest as 100, and is null where symmetry forbids the line. Brackets give the direction of the field that is absorbed. Only the main shares of the kinetic energy are given.", "The values leave out spin–orbit coupling.", "The remaining notes are on the crystal's structure and ground state.", "The gap in r²SCAN is typically 20 to 30% too narrow, by our tests."], "structure": {"cell": {"a": 5.579, "b": 15.279, "c": 7.324}, "sites": [["Ba", "4b", 0.25, 0.2088, 0], ["Mg", "4b", 0.25, 0.1175, 0.4856], ["Te", "4b", 0.25, 0.4221, 0.7383], ["Te", "4b", 0.25, 0.4263, 0.2553], ["O", "4a", 0, 0, 0.125], ["O", "4b", 0.25, 0.364, 0.4975], ["O", "4b", 0.25, 0.4857, 0.9641], ["O", "8c", 0.0057, 0.1439, 0.6879], ["O", "8c", 0.0061, 0.3444, 0.8089]], "relaxed_in": "r²SCAN", "starting_structure": "a measured one from the Crystallography Open Database"}, "values": {"infrared_active_lines": 50, "strongest_line_cm-1": 418, "its_intensity_km_per_mol": 980, "total_intensity_km_per_mol": 7430, "highest_polar_longitudinal_frequency_cm-1": 813, "lines": [{"frequency_cm-1": 60, "symmetry": "B2 (∥ b)", "relative_intensity": 0, "raman_active": true, "kinetic_energy": "Te 71%"}, {"frequency_cm-1": 71, "symmetry": "B1 (∥ a)", "relative_intensity": 5, "raman_active": true, "kinetic_energy": "O 68%, Ba 25%"}, {"frequency_cm-1": 87, "symmetry": "A1 (∥ c)", "relative_intensity": 2, "raman_active": true, "kinetic_energy": "Ba 93%"}, {"frequency_cm-1": 87, "symmetry": "A2", "relative_intensity": null, "raman_active": true, "kinetic_energy": "Ba 74%, Te 19%"}, {"frequency_cm-1": 100, "symmetry": "B2 (∥ b)", "relative_intensity": 0, "raman_active": true, "kinetic_energy": "Ba 64%, Te 30%"}, {"frequency_cm-1": 100, "symmetry": "A1 (∥ c)", "relative_intensity": 2, "raman_active": true, "kinetic_energy": "Ba 70%, Te 26%"}, {"frequency_cm-1": 106, "symmetry": "A2", "relative_intensity": null, "raman_active": true, "kinetic_energy": "Te 59%, Ba 22%"}, {"frequency_cm-1": 110, "symmetry": "B1 (∥ a)", "relative_intensity": 1, "raman_active": true, "kinetic_energy": "Te 36%, Ba 35%, O 27%"}, {"frequency_cm-1": 116, "symmetry": "B2 (∥ b)", "relative_intensity": 16, "raman_active": true, "kinetic_energy": "Ba 73%"}, {"frequency_cm-1": 116, "symmetry": "B1 (∥ a)", "relative_intensity": 0, "raman_active": true, "kinetic_energy": "O 53%, Te 34%"}, {"frequency_cm-1": 119, "symmetry": "A1 (∥ c)", "relative_intensity": 8, "raman_active": true, "kinetic_energy": "Te 79%, O 18%"}, {"frequency_cm-1": 127, "symmetry": "A2", "relative_intensity": null, "raman_active": true, "kinetic_energy": "O 94%"}, {"frequency_cm-1": 131, "symmetry": "B2 (∥ b)", "relative_intensity": 0, "raman_active": true, "kinetic_energy": "Te 64%, Ba 20%"}, {"frequency_cm-1": 139, "symmetry": "B1 (∥ a)", "relative_intensity": 0, "raman_active": true, "kinetic_energy": "O 73%, Te 22%"}, {"frequency_cm-1": 158, "symmetry": "A1 (∥ c)", "relative_intensity": 46, "raman_active": true, "kinetic_energy": "Te 60%, O 34%"}, {"frequency_cm-1": 165, "symmetry": "A2", "relative_intensity": null, "raman_active": true, "kinetic_energy": "Te 48%, O 45%"}, {"frequency_cm-1": 189, "symmetry": "A1 (∥ c)", "relative_intensity": 0, "raman_active": true, "kinetic_energy": "Te 65%, O 21%"}, {"frequency_cm-1": 206, "symmetry": "B1 (∥ a)", "relative_intensity": 12, "raman_active": true, "kinetic_energy": "O 96%"}, {"frequency_cm-1": 220, "symmetry": "B2 (∥ b)", "relative_intensity": 0, "raman_active": true, "kinetic_energy": "Te 66%, O 22%"}, {"frequency_cm-1": 242, "symmetry": "A2", "relative_intensity": null, "raman_active": true, "kinetic_energy": "O 95%"}, {"frequency_cm-1": 250, "symmetry": "B2 (∥ b)", "relative_intensity": 0, "raman_active": true, "kinetic_energy": "O 54%, Mg 42%"}, {"frequency_cm-1": 251, "symmetry": "A1 (∥ c)", "relative_intensity": 32, "raman_active": true, "kinetic_energy": "O 48%, Mg 37%"}, {"frequency_cm-1": 262, "symmetry": "B1 (∥ a)", "relative_intensity": 37, "raman_active": true, "kinetic_energy": "O 90%"}, {"frequency_cm-1": 276, "symmetry": "B2 (∥ b)", "relative_intensity": 0, "raman_active": true, "kinetic_energy": "O 38%, Mg 33%, Te 28%"}, {"frequency_cm-1": 280, "symmetry": "A2", "relative_intensity": null, "raman_active": true, "kinetic_energy": "O 63%, Mg 19%, Te 18%"}, {"frequency_cm-1": 285, "symmetry": "A1 (∥ c)", "relative_intensity": 3, "raman_active": true, "kinetic_energy": "Mg 49%, O 36%"}, {"frequency_cm-1": 293, "symmetry": "B1 (∥ a)", "relative_intensity": 38, "raman_active": true, "kinetic_energy": "O 82%, Te 16%"}, {"frequency_cm-1": 298, "symmetry": "B2 (∥ b)", "relative_intensity": 2, "raman_active": true, "kinetic_energy": "O 75%"}, {"frequency_cm-1": 322, "symmetry": "B2 (∥ b)", "relative_intensity": 0, "raman_active": true, "kinetic_energy": "O 86%"}, {"frequency_cm-1": 329, "symmetry": "A2", "relative_intensity": null, "raman_active": true, "kinetic_energy": "O 80%"}, {"frequency_cm-1": 330, "symmetry": "A1 (∥ c)", "relative_intensity": 29, "raman_active": true, "kinetic_energy": "O 77%"}, {"frequency_cm-1": 343, "symmetry": "B1 (∥ a)", "relative_intensity": 19, "raman_active": true, "kinetic_energy": "O 49%, Mg 48%"}, {"frequency_cm-1": 356, "symmetry": "A2", "relative_intensity": null, "raman_active": true, "kinetic_energy": "O 84%"}, {"frequency_cm-1": 358, "symmetry": "B1 (∥ a)", "relative_intensity": 15, "raman_active": true, "kinetic_energy": "O 94%"}, {"frequency_cm-1": 363, "symmetry": "A1 (∥ c)", "relative_intensity": 17, "raman_active": true, "kinetic_energy": "O 81%"}, {"frequency_cm-1": 387, "symmetry": "B2 (∥ b)", "relative_intensity": 0, "raman_active": true, "kinetic_energy": "O 79%, Mg 18%"}, {"frequency_cm-1": 389, "symmetry": "A1 (∥ c)", "relative_intensity": 6, "raman_active": true, "kinetic_energy": "O 79%"}, {"frequency_cm-1": 394, "symmetry": "A2", "relative_intensity": null, "raman_active": true, "kinetic_energy": "O 93%"}, {"frequency_cm-1": 402, "symmetry": "B2 (∥ b)", "relative_intensity": 44, "raman_active": true, "kinetic_energy": "O 67%, Mg 21%"}, {"frequency_cm-1": 418, "symmetry": "A1 (∥ c)", "relative_intensity": 100, "raman_active": true, "kinetic_energy": "O 60%, Mg 35%"}, {"frequency_cm-1": 430, "symmetry": "B2 (∥ b)", "relative_intensity": 1, "raman_active": true, "kinetic_energy": "O 85%"}, {"frequency_cm-1": 432, "symmetry": "A2", "relative_intensity": null, "raman_active": true, "kinetic_energy": "O 61%, Mg 29%"}, {"frequency_cm-1": 443, "symmetry": "B1 (∥ a)", "relative_intensity": 0, "raman_active": true, "kinetic_energy": "O 69%, Mg 28%"}, {"frequency_cm-1": 453, "symmetry": "A1 (∥ c)", "relative_intensity": 3, "raman_active": true, "kinetic_energy": "O 70%, Te 20%"}, {"frequency_cm-1": 456, "symmetry": "B2 (∥ b)", "relative_intensity": 25, "raman_active": true, "kinetic_energy": "O 68%, Mg 27%"}, {"frequency_cm-1": 467, "symmetry": "A2", "relative_intensity": null, "raman_active": true, "kinetic_energy": "O 88%"}, {"frequency_cm-1": 487, "symmetry": "A1 (∥ c)", "relative_intensity": 6, "raman_active": true, "kinetic_energy": "O 97%"}, {"frequency_cm-1": 505, "symmetry": "B2 (∥ b)", "relative_intensity": 23, "raman_active": true, "kinetic_energy": "O 85%"}, {"frequency_cm-1": 528, "symmetry": "B1 (∥ a)", "relative_intensity": 12, "raman_active": true, "kinetic_energy": "O 100%", "motion": "stretches Te–O"}, {"frequency_cm-1": 547, "symmetry": "A1 (∥ c)", "relative_intensity": 0, "raman_active": true, "kinetic_energy": "O 78%"}, {"frequency_cm-1": 608, "symmetry": "B2 (∥ b)", "relative_intensity": 6, "raman_active": true, "kinetic_energy": "O 98%", "motion": "stretches Te–O"}, {"frequency_cm-1": 613, "symmetry": "A1 (∥ c)", "relative_intensity": 78, "raman_active": true, "kinetic_energy": "O 94%", "motion": "stretches Te–O"}, {"frequency_cm-1": 625, "symmetry": "B2 (∥ b)", "relative_intensity": 0, "raman_active": true, "kinetic_energy": "O 94%", "motion": "stretches Te–O"}, {"frequency_cm-1": 654, "symmetry": "A1 (∥ c)", "relative_intensity": 0, "raman_active": true, "kinetic_energy": "O 94%", "motion": "stretches Te–O"}, {"frequency_cm-1": 664, "symmetry": "A2", "relative_intensity": null, "raman_active": true, "kinetic_energy": "O 90%", "motion": "stretches Te–O"}, {"frequency_cm-1": 671, "symmetry": "B2 (∥ b)", "relative_intensity": 28, "raman_active": true, "kinetic_energy": "O 92%", "motion": "stretches Te–O"}, {"frequency_cm-1": 671, "symmetry": "B1 (∥ a)", "relative_intensity": 35, "raman_active": true, "kinetic_energy": "O 90%", "motion": "stretches Te–O"}, {"frequency_cm-1": 721, "symmetry": "B1 (∥ a)", "relative_intensity": 79, "raman_active": true, "kinetic_energy": "O 88%", "motion": "stretches Te–O"}, {"frequency_cm-1": 727, "symmetry": "A2", "relative_intensity": null, "raman_active": true, "kinetic_energy": "O 88%", "motion": "stretches Te–O"}, {"frequency_cm-1": 747, "symmetry": "B2 (∥ b)", "relative_intensity": 2, "raman_active": true, "kinetic_energy": "O 97%", "motion": "stretches Te–O"}, {"frequency_cm-1": 758, "symmetry": "A1 (∥ c)", "relative_intensity": 3, "raman_active": true, "kinetic_energy": "O 94%", "motion": "stretches Te–O"}, {"frequency_cm-1": 797, "symmetry": "B2 (∥ b)", "relative_intensity": 17, "raman_active": true, "kinetic_energy": "O 93%", "motion": "stretches Te–O"}, {"frequency_cm-1": 803, "symmetry": "A1 (∥ c)", "relative_intensity": 1, "raman_active": true, "kinetic_energy": "O 92%", "motion": "stretches Te–O"}]}, "ground_state": {"method": "r²SCAN", "program": "dft", "energy_above_hull_meV_per_atom": 0, "magnetic_order": "none"}, "notes_on_the_results": {"notes": ["The Born charges, as means over directions and each element's atoms, are 2.81 for Ba, 2.17 for Mg, 4.39 for Te and −1.97 for O. A line's dipole needn't follow from the mean Born charges, since their principal values run from 1.70 to 2.66 for Mg, from 2.09 to 5.78 for Te and from −3.70 to −1.15 for O."]}, "run_times": {"this_property": ["r²SCAN DFPT Γ-point phonons, permittivity and Born charges with their ground state (22 atoms, 48 k-points, further k-points of its own for the field's response): 2.4 min on 16 vCPUs (AMD EPYC)."]}}